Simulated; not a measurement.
{"formula": "Sr2UAmO6", "space_group": "P2_1/c", "property": "orbital make-up of the electronic states", "method": {"name": "r²SCAN+U (U = 1 eV on uranium), with Löwdin's projections of the states", "program": "dft", "known_error": "We haven't tested it with a U on an f shell, and without a U another choice of orbitals often changes a share by 10 to 60% of itself, and typically moves a centre by 0.1 eV, or by 0.3 for an early metal's d and 0.7 for a metal's p."}, "notes": ["The DFT code projects the states on free atoms' orbitals, made orthogonal by Löwdin's method, and our own script averages over energy, so counts and shares are approximate.", "A shell's centre is the mean energy of the middle 80% of its filled states, over all its element's atoms, and its marks are the means around their 10% and 90% points. Its count includes its share of the bonds, so a formally empty shell has one too.", "What a shell has below the lowest energy that is counted, as in the 2s bands of N, O and F, is left out, so its count can be short.", "Energies are from the valence-band top, and states are counted down to −12 eV. A shell may have gaps between its marks, so its centre is a mean and needn't be a level. Weight in a distant band can pull a mark far out, and the centre too.", "The U lowers the filled states of the shell that it acts on and raises the empty ones, so these figures depend on its size.", "In reality the 5f states of U and Am are much changed by spin–orbit coupling and by correlation, which are left out, so their figures are only a rough guide.", "The shares of the highest filled and the lowest empty state are means over any states that are degenerate with them. Those within 0.3 eV can differ, since a flatter band nearby can outweigh that state.", "The rest of the states lies in shells that aren't named, such as most elements' outer s, or in no orbital, as between the atoms. Most metals' empty p shells aren't projected on, so their neighbours' counts and shares take in part of that weight.", "The empty d shell of Sr is projected on for the shares, and not for the counts.", "The d shells of Sr, U and Am are wide enough to take in part of the neighbours' states, so their weight in the filled states can be too high.", "The remaining notes are on the crystal's structure and ground state.", "Nearly all the compounds of Am from which the hull is built are copies of like elements' compounds, so a missing competing phase is likelier than usual.", "A partly filled 5f shell has several states in r²SCAN, and a calculation can end in one that is up to 0.1 eV per atom above the lowest, with another gap and another ranking of the magnetic orders. In our tests against measurement, r²SCAN bound trivalent americium too weakly, by about 0.8 eV for each Am atom, and tetravalent by 0.4. So it can make americium divalent where it really isn't.", "The ground state's moments on uranium and americium are the spins alone, without the orbital moments that spin–orbit coupling brings. The real moments on uranium and americium, and their order, may be quite different, or they may vanish.", "r²SCAN puts the filled 5f levels of americium too high and the empty ones too low, so the real gap may be much wider than r²SCAN's, as it was by 1.5 to 2 eV in our tests of three dioxides.", "The ground state's two gaps alone don't show whether spin–orbit coupling has inverted the bands.", "With spin–orbit coupling a gap in r²SCAN+U is usually too narrow, unless the bands are inverted, so it needn't be nearer the real one than the gap without.", "r²SCAN+U can choose the wrong magnetic order, or give one to a crystal that really has none."], "caution": "The crystal's structure or ground state is in some doubt; see the notes after the results.", "values": {"filled_shells": {"U 6d": {"electrons_per_atom": 1.7, "centre_eV": -4.82, "lower_mark_eV": -5.4, "upper_mark_eV": -3.9}, "U 5f": {"electrons_per_atom": 2.6, "centre_eV": -2.4, "lower_mark_eV": -4.2, "upper_mark_eV": -0.9}, "Am 6d": {"electrons_per_atom": 1.2, "centre_eV": -4.39, "lower_mark_eV": -5.3, "upper_mark_eV": -3.1}, "Am 5f": {"electrons_per_atom": 6.2, "centre_eV": -0.74, "lower_mark_eV": -2.9, "upper_mark_eV": -0.1}, "O 2p": {"electrons_per_atom": 4.9, "centre_eV": -3.79, "lower_mark_eV": -5.1, "upper_mark_eV": -2.7}}, "shares_within_0.3_eV_of_the_valence_band_top_percent": {"Am 5f": 83, "O 2p": 9, "U 5f": 4, "Sr 4d": 1, "U 6d": 1, "the rest": 2}, "shares_within_0.3_eV_of_the_conduction_band_bottom_percent": {"Am 5f": 82, "O 2p": 7, "U 5f": 7, "Sr 4d": 1, "U 6d": 1, "the rest": 2}, "shares_of_the_highest_filled_state_percent": {"Am 5f": 77, "O 2p": 14, "U 5f": 6, "the rest": 3}, "shares_of_the_lowest_empty_state_percent": {"Am 5f": 78, "U 5f": 14, "O 2p": 4, "Sr 4d": 3, "the rest": 2}, "other_spins_edge_below_the_valence_band_top_eV": 2.32, "other_spins_edge_above_the_conduction_band_bottom_eV": 1.49, "top_and_bottom_have_opposite_spins": false}, "structure": {"cell": {"a": 6.02, "b": 6.167, "c": 10.484, "beta": 125.22}, "sites": [["Sr", "4e", 0.2648, 0.0465, 0.7519], ["U", "2a", 0, 0, 0], ["Am", "2d", 0.5, 0, 0.5], ["O", "4e", 0.1306, 0.0502, 0.2397], ["O", "4e", 0.2564, 0.7138, 0.0652], ["O", "4e", 0.3397, 0.1924, 0.0527]], "relaxed_in": "r²SCAN+U (U = 1 eV on uranium)", "starting_structure": "a guess, made by putting other elements into another crystal's structure, with its cell estimated from like compounds, by learned potentials and a fit to DFT's volumes"}, "ground_state": {"method": "r²SCAN+U", "program": "dft", "energy_above_hull_meV_per_atom": 0, "magnetic_order": "ferromagnetic"}, "notes_on_the_results": {"notes": ["The remaining notes are on the crystal's structure and ground state.", "The electrons with a U may settle in several states, and this is the lowest that a search found in this cell."]}, "run_times": {"this_property": ["r²SCAN+U single point with density of states, 2 runs (20 atoms, 100 k-points, 567-point k-mesh for the density of states, spin-polarised): 2.8 to 3.3 min each on 16 vCPUs (Intel Xeon).", "Of these, the runs added for the analysis of the shells (methods run: r²SCAN+U) used 45 vCPU-minutes.", "Of these, the runs added for the analysis of the band edges (methods run: r²SCAN+U) used 53 vCPU-minutes.", "A calculation may also rest on runs that weren't added for it."]}}